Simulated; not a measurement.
{"formula": "Na3Nd2AcTe6", "space_group": "C2/m", "property": "relaxed structure and formation energy", "method": {"name": "r²SCAN+rVV10", "program": "our DFT code", "known_error": "On compounds with a large volume per atom in our tests, it missed measured formation enthalpies by 0.06 eV per atom and volumes by 1.7% on average."}, "notes": ["A learned potential took the relaxation's first steps, and DFT finished it. No distortion of lower symmetry was looked for, except any that an order of spins or orbitals brings, so the crystal may be unstable against one.", "The values with spin–orbit coupling rest on a further run, with no atom moved. All the others leave it out. In our tests on six compounds, our DFT code and VASP differed by 0.01 eV per atom on average in the coupling's effect on the formation energy.", "The hull is built from a list of measured and predicted phases of these elements, in the same method. Most of those were relaxed by a learned potential and then loosely by DFT, which in a few left the potential's cell as it was.", "A label such as Na1 counts that element's sites, in the structure's order.", "The formation energy is relative to bcc Na, double hcp Nd, fcc Ac and trigonal Te.", "Our list of phases has no other structure of this formula, so none was compared.", "Nd is calculated as trivalent, with its 4f electrons held in the core, so their moment and levels are left out. Its PAW file is pslibrary's, regenerated with an added f projector that was set by agreement with VASP.", "Holding 4f in the core leaves false steps in formation energy from one lanthanide to the next. The energy above the hull mostly cancels these steps. A frozen 4f shell overstates the lanthanides' contraction. In our r²SCAN tests against measured cells, insulators' volumes were typically 2% too large with Pr or Nd and 1 to 2% too small with Dy to Tm, against 0.5% too large with Y, La or Lu.", "Actinium has no stable isotope, so this crystal is radioactive.", "The gap in r²SCAN+rVV10 is typically 20 to 30% too narrow, by our tests.", "With spin–orbit coupling a gap in r²SCAN+rVV10 is usually too narrow, so it needn't be nearer the real one than the gap without.", "Its values with spin–orbit coupling are our DFT code's without it, plus the changes that VASP finds in r²SCAN, since our DFT code can't add it with our PAW files that hold 4f electrons in the core."], "values": {"formation_energy_eV_per_atom": -1.599, "energy_above_hull_meV_per_atom": 4, "band_gap_eV": 1.6, "gap_is_direct": false, "least_direct_gap_eV": 1.99, "density_g_per_cm3": 5.49, "volume_Å3_per_atom": 34.01, "magnetic_order_without_4f_moments": "none", "formation_energy_with_spin_orbit_eV_per_atom": -1.582, "band_gap_with_spin_orbit_eV": 1.33, "least_direct_gap_with_spin_orbit_eV": 1.88, "dimensions_of_bonding": 3, "is_polar": false, "nearest_neighbours_Å": {"Na–Te": 3.18, "Nd–Te": 3.18, "Ac–Te": 3.3}, "neighbours": {"Na1": "6 Te (2 at 3.18 and 4 at 3.29 Å) [NaTe₆ octahedron]", "Na2": "6 Te (2 at 3.21, 2 at 3.27 and 2 at 3.30 Å) [NaTe₆ octahedron]", "Nd": "6 Te (2 at 3.18 and 4 at 3.19 Å) [NdTe₆ octahedron]", "Ac": "6 Te at 3.30 Å [AcTe₆ octahedron]", "Te1": "3 Na (1 at 3.18 and 2 at 3.27 Å), 2 Nd at 3.19 Å and 1 Ac at 3.30 Å", "Te2": "2 Nd at 3.18 and 3.19 Å, 3 Na (1 at 3.21, 1 at 3.29 and 1 at 3.30 Å) and 1 Ac at 3.30 Å"}, "lowest_mixture_of_other_formulas": [{"formula": "NaNdTe2", "space_group": "R-3m", "share_of_atoms": 0.667, "formation_energy_eV_per_atom": -1.579, "structure_is_by_analogy": true}, {"formula": "NaAcTe2", "space_group": "R-3m", "share_of_atoms": 0.333, "formation_energy_eV_per_atom": -1.651, "structure_is_by_analogy": true}], "energy_above_that_mixture_meV_per_atom": 4}, "structure": {"cell": {"a": 7.96, "b": 13.792, "c": 7.896, "beta": 109.68}, "sites": [["Na", "2a", 0, 0, 0], ["Na", "4g", 0, 0.3359, 0], ["Nd", "4h", 0, 0.1671, 0.5], ["Ac", "2d", 0, 0.5, 0.5], ["Te", "4i", 0.2376, 0, 0.7467], ["Te", "8j", 0.2455, 0.1723, 0.2539]], "relaxed_in": "r²SCAN+rVV10", "before_relaxation": {"source": "a calculated one from the Alexandria database", "space_group": "C2/m", "cell": {"a": 8.022, "b": 13.896, "c": 8.02, "beta": 109.52}, "sites": [["Na", "2a", 0, 0, 0], ["Na", "4g", 0, 0.3356, 0], ["Nd", "4h", 0, 0.1671, 0.5], ["Ac", "2d", 0, 0.5, 0.5], ["Te", "4i", 0.2367, 0, 0.7427], ["Te", "8j", 0.2469, 0.1721, 0.2579]]}}, "notes_on_the_results": {"notes": ["Through its 6 Te, each Na shares edges with 6 Na, 4 Nd and 2 Ac, and corners with 4 Nd and 2 Ac. Through its 6 Te, Nd shares edges with 6 Na, 3 Nd and 3 Ac, and corners with 6 Na. Through its 6 Te, Ac shares edges with 6 Na and 6 Nd, and corners with 6 Na.", "No moments survive from a start with parallel spins.", "The band gap is indirect, from Γ to the zone-boundary point k = (0, 1, 0). The least direct gap lies at the zone-boundary point k = (0.5, 0.5, −0.5). Here k is in the reciprocal axes of the conventional cell.", "In VASP's r²SCAN, the gap with spin–orbit coupling is 1.36 eV, against 1.63 eV without it. Its band edges weren't searched for again with spin–orbit coupling, so its gap with that may be too wide."]}, "run_times": {"relaxation_and_ground_state": ["The learned potential PET-OMat, first guess at the structure, which DFT may not use (12 atoms): 5 s on 4 vCPUs (AMD EPYC).", "Our DFT code, r²SCAN+rVV10 single point (12 atoms, 3×3×3 k-mesh, spin-polarised): 1.7 min on 4 vCPUs (Intel Xeon).", "Our DFT code, r²SCAN+rVV10 single point (12 atoms, 96 k-points): 25 s on 16 vCPUs (Intel Xeon).", "Our DFT code, r²SCAN+rVV10 relaxation (12 atoms, 3×3×3 k-mesh, 6 steps): 31 s on 16 vCPUs (AMD EPYC).", "Our DFT code, r²SCAN+rVV10 single point with band energies, 2 runs (12 atoms, 3×3×3 k-mesh): 20 s (bands at 52 k-points) and 35 s (bands at 80 k-points) on 16 vCPUs (Intel Xeon).", "Our DFT code, r²SCAN+rVV10 single point with band energies (12 atoms, 3×3×3 k-mesh, bands at 15 k-points): 58 s on 4 vCPUs (Intel Xeon)."]}}